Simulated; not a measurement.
{"formula": "KRhNpS3", "space_group": "Cmcm", "property": "effective masses", "method": {"name": "r²SCAN without spin–orbit coupling or phonons, as the bare bands' conductivity masses, averaged over each edge's carriers at 300 K", "program": "The DFT code and BoltzTraP2 26.3.1"}, "notes": ["A carrier's mass is the harmonic mean over directions.", "The distance to the next band is the least at one k-point, among the states within 0.1 eV of the edge.", "The masses are averaged over magnetic domains.", "The moments are held in their order, which a real crystal may have lost at 300 K. Another order, even of nearly the same energy, can halve or double a heavy mass.", "In reality an actinide's 5f bands are much changed by spin–orbit coupling and by correlation, which are left out, so the figures for any edge that is made of them are only a rough guide.", "The remaining notes are on the crystal's structure and ground state.", "A partly filled 5f shell has several states in r²SCAN, and a calculation can end in one that is up to 0.1 eV per atom above the lowest, with another gap and another ranking of the magnetic orders.", "The ground state's moments on neptunium are the spins alone, without the orbital moments that spin–orbit coupling brings. The real moments on neptunium, and their order, may be quite different, or they may vanish.", "r²SCAN puts the filled 5f levels of neptunium too high and the empty ones too low, so the real gap may be much wider than r²SCAN's.", "The ground state's two gaps alone don't show whether spin–orbit coupling has inverted the bands.", "r²SCAN can choose the wrong magnetic order, or give one to a crystal that really has none."], "caution": "Some of these results are doubtful; see the notes after them.", "values": {"electron_mass_mₑ": 1.7, "electron_masses_by_direction_mₑ": {"along a": 1.0, "along c": 1.4, "along b": 19}, "electron_density_of_states_mass_mₑ": 3.2, "effective_density_of_conduction_states_at_300_K_per_cm3": 1.4e+20, "distance_to_the_next_conduction_band_of_its_spin_eV": 0.01, "hole_mass_mₑ": 3.5, "hole_masses_by_direction_mₑ": {"along c": 2.2, "along a": 2.9, "along b": 16}, "hole_density_of_states_mass_mₑ": 9.2, "effective_density_of_valence_states_at_300_K_per_cm3": 7e+20, "distance_to_the_next_valence_band_of_its_spin_eV": 0.0}, "structure": {"cell": {"a": 3.964, "b": 13.706, "c": 10.508}, "sites": [["K", "4c", 0, 0.2652, 0.25], ["Rh", "4c", 0, 0.5458, 0.25], ["Np", "4a", 0, 0, 0], ["S", "4c", 0, 0.958, 0.25], ["S", "8f", 0, 0.3703, 0.5526]], "relaxed_in": "r²SCAN", "starting_structure": "a calculated one from the Open Quantum Materials Database"}, "ground_state": {"method": "r²SCAN", "program": "dft", "energy_above_hull_meV_per_atom": 122, "magnetic_order": "antiferromagnetic"}, "notes_on_the_results": {"notes": ["Spin–orbit coupling, which is left out, takes much of r²SCAN's gap, so the real masses may be far from these, and even several times lighter.", "The gap of these bands, 0.18 eV, is well under HSE06's, 0.94, so their edges may be other states than the real ones, or have other shapes.", "The magnetic cell is twice as large as the crystal's primitive cell. That folds the bands, so the next band can be the same one, brought from another wavevector.", "The remaining notes are on the crystal's structure and ground state.", "In its magnetic order, a distortion shifts atoms by up to 0.01 Å, which is averaged out in the structure that is given."], "on_the_method": {"known_error": "We have no test on magnets or on bands as narrow as its holes', whose masses depend strongly on the functional, and whose real carriers often hop as small polarons."}}, "run_times": {"this_property": ["r²SCAN single point with band energies, 7 runs (24 atoms, 240 k-points, spin-polarised): from 8.8 min (bands at 264 k-points) to 14 min (bands at 39 k-points) on 32 vCPUs (Intel Xeon), summing to 76 min.", "r²SCAN single point with band energies, with its SCF unconverged, 2 runs (24 atoms, 240 k-points, spin-polarised): 4.7 min (bands at 320 k-points) and 4.8 min (bands at 260 k-points) on 16 vCPUs (AMD EPYC).", "BoltzTraP2, band interpolation and Boltzmann transport (24 atoms, 24 bands, 780 irreducible k-points): 51 s on 4 vCPUs (Intel Xeon).", "Together these used 43 vCPU-hours."]}}